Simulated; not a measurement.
{"formula": "Sr4FeRh2O9", "space_group": "P321", "property": "orbital make-up of the electronic states", "method": {"name": "r²SCAN+U (U = 2.5 eV on Fe), with Löwdin's projections of the states", "program": "our DFT code", "known_error": "In our tests on eleven compounds of Cr to Ni, VASP's U, which acts on other orbitals than our DFT code's, gave the d states 1 to 9 points more of the valence edge, in one made the lowest empty state another band's, and moved the d states' centre up by up to 0.4 eV and the anion's p down by up to 0.6 in the five where those were compared, while another choice of orbitals often changes a share by 10 to 60% of itself."}, "notes": ["Our DFT code projects the states on free atoms' orbitals, made orthogonal by Löwdin's method, and our own script averages over energy, so counts and shares are approximate.", "A shell's centre is the mean energy of the middle 80% of its filled states, over all its element's atoms, and its marks are the means around their 10% and 90% points. Its count includes its share of the bonds, so a formally empty shell has one too.", "What a shell has below the lowest energy that is counted, as in the 2s bands of N, O and F, is left out, so its count can be short.", "Energies are from the valence-band top, and states are counted down to −12 eV. A shell may have gaps between its marks, so its centre is a mean and needn't be a level. Weight in a distant band can pull a mark far out, and the centre too.", "The U lowers the filled states of the shell that it acts on and raises the empty ones, so these figures depend on its size.", "The shares of the highest filled and the lowest empty state are means over any states that are degenerate with them. Those within 0.3 eV can differ, since a flatter band nearby can outweigh that state.", "The rest of the states lies in shells that aren't named, such as most elements' outer s, or in no orbital, as between the atoms. Most metals' empty p shells aren't projected on, so their neighbours' counts and shares take in part of that weight.", "The empty d shell of Sr is projected on for the shares, and not for the counts.", "The d shell of Sr is wide enough to take in part of the neighbours' states, so its weight in the filled states can be too high.", "The remaining notes are on the crystal's structure and ground state.", "r²SCAN+U can choose the wrong magnetic order, or give one to a crystal that really has none."], "caution": "The crystal's structure or ground state is in some doubt; see the notes after the results.", "structure": {"cell": {"a": 9.639, "c": 8.008}, "sites": [["Sr", "3e", 0.3648, 0, 0], ["Sr", "3f", 0.3262, 0, 0.5], ["Sr", "6g", 0.0277, 0.6961, 0.7547], ["Fe", "1a", 0, 0, 0], ["Fe", "2d", "1/3", "2/3", 0.2357], ["Rh", "2c", 0, 0, 0.3389], ["Rh", "2d", "1/3", "2/3", 0.5719], ["Rh", "2d", "1/3", "2/3", 0.8945], ["O", "3f", 0.8366, 0, 0.5], ["O", "6g", 0.0064, 0.1612, 0.1771], ["O", "6g", 0.1563, 0.5099, 0.7346], ["O", "6g", 0.1826, 0.6834, 0.0545], ["O", "6g", 0.1905, 0.6887, 0.4103]], "relaxed_in": "r²SCAN+U (U = 2.5 eV on Fe)", "starting_structure": "a calculated one from the Materials Project"}, "values": {"filled_shells": {"Fe 3d": {"electrons_per_atom": 5.7, "centre_eV": -6.02, "lower_mark_eV": -7.1, "upper_mark_eV": -2.2}, "Rh 4d": {"electrons_per_atom": 7.1, "centre_eV": -3.13, "lower_mark_eV": -5.8, "upper_mark_eV": -0.3}, "O 2p": {"electrons_per_atom": 5.1, "centre_eV": -3.24, "lower_mark_eV": -5.5, "upper_mark_eV": -1.2}}, "shares_within_0.3_eV_of_the_valence_band_top_percent": {"Rh 4d": 52, "O 2p": 41, "Sr 4d": 3, "Fe 3d": 2, "the rest": 2}, "shares_within_0.3_eV_of_the_conduction_band_bottom_percent": {"Rh 4d": 65, "O 2p": 28, "Fe 3d": 3, "Sr 4d": 2, "the rest": 2}, "shares_of_the_highest_filled_state_percent": {"Rh 4d": 51, "O 2p": 43, "Sr 4d": 3, "Fe 3d": 2, "the rest": 1}, "shares_of_the_lowest_empty_state_percent": {"Rh 4d": 64, "O 2p": 25, "Fe 3d": 5, "Sr 4d": 2, "the rest": 3}, "other_spins_edge_below_the_valence_band_top_eV": 0.05, "other_spins_edge_above_the_conduction_band_bottom_eV": 0.02, "top_and_bottom_have_opposite_spins": false}, "ground_state": {"method": "r²SCAN+U", "program": "our DFT code", "energy_above_hull_meV_per_atom": 0, "magnetic_order": "ferrimagnetic", "kind_of_order_is_decided_in_this_method": false}, "notes_on_the_results": {"notes": ["The remaining notes are on the crystal's structure and ground state.", "The magnetic order is undecided, since the lowest states are too close to rank with confidence.", "The electrons with a U may settle in several states, and this is the lowest that a search found in this cell.", "The crystal has moments on Rh, which has no U, and in our tests on such compounds the gap in r²SCAN+U was typically a third of HSE06's.", "The ground state leaves out spin–orbit coupling, which is strong on Rh, and can change or remove the moments, and with them the order and any gap."]}, "run_times": {"this_property": ["Our DFT code, r²SCAN+U single point with density of states, 2 runs (48 atoms, 4×4×4 k-mesh, 7×7×7 k-mesh for the density of states, spin-polarised): 14 to 16 min each on 16 vCPUs (AMD EPYC).", "Of these, the runs added for the analysis of the shells (methods run: r²SCAN+U) used 4.2 vCPU-hours.", "Of these, the runs added for the analysis of the band edges (methods run: r²SCAN+U) used 3.8 vCPU-hours.", "A calculation may also rest on runs that weren't added for it."]}}